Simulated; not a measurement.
{"formula": "Li4Np3S8", "space_group": "R-3m", "property": "relaxed structure and formation energy", "method": {"name": "r²SCAN", "program": "dft", "known_error": "On compounds of Pa to Cm in our tests, with or without rVV10, it missed over 50 measured formation enthalpies by 0.07 to 0.08 eV per atom and 147 volumes by 2.2% on average."}, "notes": ["A learned potential took the relaxation's first steps, and DFT finished it. No distortion of lower symmetry was looked for, except any that an order of spins or orbitals brings, so the crystal may be unstable against one.", "The values with spin–orbit coupling rest on a further run, with no atom moved and the spins started along c. All the others leave it out. With Pa to Cm we haven't tested the coupling's effect on the formation energy against measurement, and it can differ much between functionals and between programs.", "The hull is built from a list of measured and predicted phases of these elements, in the same method. Most of those were relaxed by a learned potential and then loosely by DFT, which in a few left the potential's cell as it was.", "In our tests the cohesive energies of Th to Cm missed by up to 1 eV per atom.", "A label such as Li1 counts that element's sites, in the structure's order.", "The formation energy is relative to bcc Li, α-Np and orthorhombic S₈.", "Our list of phases has no other structure of this formula, so none was compared.", "A partly filled 5f shell has several states in r²SCAN, and a calculation can end in one that is up to 0.1 eV per atom above the lowest, with another gap and another ranking of the magnetic orders.", "The moments on neptunium are the spins alone, without the orbital moment, which opposes the spin and is usually as large or larger. The real moments on neptunium, and their order, may be quite different, or they may vanish.", "Neptunium has no stable isotope, so this crystal is radioactive.", "With spin–orbit coupling a gap in r²SCAN is usually too narrow, so it needn't be nearer the real one than the gap without.", "r²SCAN can choose the wrong magnetic order, or give one to a crystal that really has none."], "caution": "Some of these results are doubtful; see the notes after them.", "values": {"formation_energy_eV_per_atom": -1.692, "energy_above_hull_meV_per_atom": 57, "cohesive_energy_eV_per_atom": 4.56, "band_gap_eV": 1.15, "gap_is_direct": false, "least_direct_gap_eV": 1.19, "density_g_per_cm3": 4.74, "volume_Å3_per_atom": 23.25, "magnetic_order": "antiferromagnetic", "kind_of_order_is_decided_in_this_method": true, "net_moment_μB_per_formula_unit": 0.0, "formation_energy_with_spin_orbit_eV_per_atom": -1.689, "band_gap_with_spin_orbit_eV": 1.03, "dimensions_of_bonding": 3, "is_polar": false, "nearest_neighbours_Å": {"Li–S": 2.38, "Li–Li": 2.62, "Np–S": 2.69}, "neighbours": {"Li1": "6 S at 2.84 Å [LiS₆ octahedron, angles 86 to 94°]", "Li2": "2 Li at 2.62 Å and 6 S at 2.76 Å [LiS₆ octahedron, angles 86 to 94°]", "Li3": "4 S (1 at 2.38 and 3 at 2.59 Å) and 1 Li at 2.62 Å [LiS₄ tetrahedron, angles 102 to 116°]", "Np": "6 S (4 at 2.69 and 2 at 2.71 Å) [NpS₆ octahedron, angles 86 to 94°]", "S1": "1 Li at 2.38 Å and 3 Np at 2.71 Å", "S2": "3 Li (1 at 2.59, 1 at 2.76 and 1 at 2.84 Å) and 2 Np at 2.69 Å"}, "shortest_distances_of_other_pairs_Å": {"Li–Np": 3.95, "Np–Np": 3.95}, "lowest_mixture_of_other_formulas": [{"formula": "Li2NpS3", "space_group": "Cmmm", "share_of_atoms": 0.8, "formation_energy_eV_per_atom": -1.715, "structure_is_from": "our own calculations"}, {"formula": "Np3S5", "space_group": "Pnma", "share_of_atoms": 0.133, "formation_energy_eV_per_atom": -2.105, "structure_is_from": "the Materials Project"}, {"formula": "NpS3", "space_group": "P2_1/m", "share_of_atoms": 0.067, "formation_energy_eV_per_atom": -1.451, "structure_is_by_analogy": true}], "energy_above_that_mixture_meV_per_atom": 57}, "structure": {"cell": {"a": 7.891, "c": 19.399}, "sites": [["Li", "3a", 0, 0, 0], ["Li", "3b", 0, 0, 0.5], ["Li", "6c", 0, 0, 0.365], ["Np", "9d", 0.5, 0, 0.5], ["S", "6c", 0, 0, 0.2425], ["S", "18h", 0.1631, 0.8369, 0.0906]], "relaxed_in": "r²SCAN", "before_relaxation": {"source": "a calculated one from the Alexandria database", "space_group": "R-3m", "cell": {"a": 7.818, "c": 19.456}, "sites": [["Li", "3a", 0, 0, 0], ["Li", "3b", 0, 0, 0.5], ["Li", "6c", 0, 0, 0.3642], ["Np", "9d", 0.5, 0, 0.5], ["S", "6c", 0, 0, 0.2412], ["S", "18h", 0.163, 0.837, 0.091]]}}, "notes_on_the_results": {"notes": ["Through its 6 S, Li1 shares edges with 6 Np, and corners with 12 Li (Li–S–Li 116 to 174°). Through its 6 S, Li2 shares faces with 2 Li, edges with 6 Np, and corners with 6 Li (Li–S–Li 174°). Through its 4 S, Li3 shares a face with 1 Li, and corners with 3 Li (Li–S–Li 116°) and 9 Np. Through its 6 S, Np shares edges with 4 Li and 4 Np, and corners with 6 Li.", "In its magnetic order, a distortion shifts atoms by up to 0.01 Å, which is averaged out in the structure that is given.", "Its gap is called direct or indirect in the zone of the magnetic cell, which is twice as large as the crystal's primitive cell and folds its bands. r²SCAN puts the filled 5f levels of neptunium too high and the empty ones too low, so the real gap may be much wider than r²SCAN's."]}, "run_times": {"relaxation_and_ground_state": ["The learned potential PET-OMat, first guess at the structure, which DFT may not use (15 atoms): 13 s on 4 vCPUs (AMD EPYC).", "r²SCAN single point, 3 runs (15 atoms): from 29 s (4×4×4 k-mesh, light settings) to 4.9 min (3×3×3 k-mesh, spin-polarised) on 4 vCPUs (Intel Xeon), summing to 9.1 min.", "r²SCAN single point, 6 runs (spin-polarised): from 49 s to 2.6 min (both of those: 30 atoms, 32 k-points, light settings) on 16 vCPUs, summing to 8.7 min.", "r²SCAN relaxation, 5 runs (spin-polarised): from 51 s (15 atoms, 5×5×5 k-mesh, 5 steps) to 11 min (30 atoms, 60 k-points, 2 steps) on 16 vCPUs, summing to 22 min.", "r²SCAN relaxation, with its SCF unconverged (15 atoms, 320 k-points, spin-polarised): 96 s on 16 vCPUs (Intel Xeon).", "r²SCAN single point with band energies, 3 runs (30 atoms, spin-polarised): from 47 s (8 k-points, bands at 11 k-points) to 5.5 min (60 k-points, bands at 45 k-points) on 16 vCPUs, summing to 8.9 min.", "r²SCAN+SOC single point with band energies, 2 runs (30 atoms, 8 k-points): 22 min (bands at 11 k-points) and 39 min (with a search for the band edges over many further k-points) on 16 vCPUs.", "Together these used 28 vCPU-hours."]}}